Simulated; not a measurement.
{"formula": "CuAl2", "space_group": "I4/mcm", "property": "core-level shift in X-ray photoemission", "of": {"line": "Al 2p", "reference": "aluminium, in space group 225"}, "method": {"name": "r²SCAN without spin–orbit coupling, with a core electron lifted to the Fermi level on one atom in a supercell of 24 atoms, and the valence electrons relaxed (ΔSCF). Our own script subtracts the reference crystal's result", "program": "VASP 6.6.1", "known_error": "In our tests on 43 lines of metals it missed the measured shifts by 0.3 eV on average, and Pd's and Pt's in intermetallics were about 0.6 too high."}, "notes": ["A positive shift is a higher binding energy than the reference's. The initial-state part is from the level's depth in the ground state, and the screening part is positive where the hole is screened less well than in the reference. Satellites, vibrations and surfaces are left out.", "The level's depth is from the crystal's own cell, and the screening part from two runs of the supercell with the same settings, with the hole and without. There the hole's atom is a species of its own, and the others may have softer PAW files.", "The reference was calculated at its measured structure.", "The remaining notes are on the crystal's structure and ground state.", "A real form can lie above another if it is made at high pressure or temperature. DFT can also misrank two forms, as r²SCAN puts rutile above anatase, and hcp Co above bcc."], "structure": {"cell": {"a": 5.997, "c": 4.805}, "sites": [["Cu", "4a", 0, 0, 0.25], ["Al", "8h", 0.1594, 0.6594, 0]], "relaxed_in": "r²SCAN", "starting_structure": "a measured one from the Crystallography Open Database"}, "values": {"binding_energy_from_the_fermi_level_eV": 72.61, "binding_energy_shift_eV": -0.09, "initial_state_part_eV": -0.13, "screening_part_eV": 0.04, "counted_from": "the Fermi level", "reference_counted_from": "the Fermi level"}, "ground_state": {"method": "r²SCAN", "program": "our DFT code", "energy_above_hull_meV_per_atom": 52, "magnetic_order": "none"}, "notes_on_the_results": {"notes": ["The remaining notes are on the crystal's structure and ground state.", "The crystal lies 52 meV per atom above another structure of this formula, one from the Materials Project in space group Fm-3m."]}, "run_times": {"this_property": ["VASP, r²SCAN ground state with its core levels, 2 runs: 12 s (1 atom, 23×23×23 k-mesh) and 30 s (6 atoms, 10×10×10 k-mesh) on 16 vCPUs (AMD EPYC).", "VASP, r²SCAN ΔSCF core-level binding energy from a ground state and a core-hole run, 2 runs (4×4×4 k-mesh): 77 s (27 atoms) and 3.5 min (24 atoms) on 16 vCPUs (AMD EPYC).", "Together these used 88 vCPU-minutes.", "Its runs, timed or not, include those on its reference."]}}